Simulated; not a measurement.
{"series": "Loss of PMe3 from MBr3(PMe3) as a neutral molecule, in the gas", "what_changes": "the central atom, M", "about": "These values are gathered from the members' own records, and the series may have further members that aren't given here. A pair of members is compared in the methods that have both. The methods disagree on it if two put it in opposite orders, each by more than any stated margin, and it's otherwise too close to tell if one is within that margin. Signs are counted likewise. A percentage is null where the mean size is within the margin. Agreement between methods doesn't show that they're right.", "quantities": [{"quantity": "the reaction's enthalpy at 298 K, in kJ/mol", "methods_and_checks": ["Single points, in Gaussian bases, on PBE0-D3(BJ) structures, with shared vibrational and spin–orbit terms. CCSD(T) is in a triple-zeta basis, with MP2's correction to quadruple zeta. A member may never have been made. The check that follows covers only the members that are marked as within it. On 25 measured binding enthalpies of neutral ligands (mostly CO on transition metals, and amines and ethers on group 13), ωB97M-V is off by a mean of 13 kJ/mol (12%), and misses the marks that were set beforehand."], "members": [{"member": "BBr3(PMe3)", "note": "It's within the check.", "ωB97M-V": 145.8, "PBE0-D3(BJ)": 161.3, "r²SCAN-D4": 148.9, "ωB97M(2)": 147.9, "CCSD(T)": 147.4}, {"member": "AlBr3(PMe3)", "note": "It's within the check.", "ωB97M-V": 149.0, "PBE0-D3(BJ)": 165.4, "r²SCAN-D4": 156.4, "ωB97M(2)": 150.1, "CCSD(T)": 150.0}, {"member": "GaBr3(PMe3)", "note": "It's within the check.", "ωB97M-V": 141.3, "PBE0-D3(BJ)": 154.2, "r²SCAN-D4": 149.0, "ωB97M(2)": 145.0, "CCSD(T)": 144.5}, {"member": "InBr3(PMe3)", "note": "It's within the check.", "ωB97M-V": 134.0, "PBE0-D3(BJ)": 143.7, "r²SCAN-D4": 138.4, "ωB97M(2)": 137.2, "CCSD(T)": 135.1}], "agreement": {"margin": 4.0, "all methods": {"on_each_member's_sign": {"agree": 4, "disagree": 0}, "on_each_pair's_order": {"agree": 4, "disagree": 0, "too_close_to_tell": 2}}, "PBE0-D3(BJ) against ωB97M-V": {"on_each_member's_sign": {"agree": 4, "disagree": 0}, "on_each_pair's_order": {"agree": 5, "disagree": 0, "too_close_to_tell": 1}, "mean_difference": 13.6, "mean_absolute_difference_as_percent_of_the_mean_size": 9.6, "mean_absolute_difference_in_changes_between_members_as_percent_of_their_mean_size": 45.9}, "r²SCAN-D4 against ωB97M-V": {"on_each_member's_sign": {"agree": 4, "disagree": 0}, "on_each_pair's_order": {"agree": 4, "disagree": 0, "too_close_to_tell": 2}, "mean_difference": 5.65, "mean_absolute_difference_as_percent_of_the_mean_size": 4.0, "mean_absolute_difference_in_changes_between_members_as_percent_of_their_mean_size": 33.9}, "ωB97M(2) against ωB97M-V": {"on_each_member's_sign": {"agree": 4, "disagree": 0}, "on_each_pair's_order": {"agree": 4, "disagree": 0, "too_close_to_tell": 2}, "mean_difference": 2.52, "mean_absolute_difference_as_percent_of_the_mean_size": 1.8, "mean_absolute_difference_in_changes_between_members_as_percent_of_their_mean_size": 18.0}, "CCSD(T) against ωB97M-V": {"on_each_member's_sign": {"agree": 4, "disagree": 0}, "on_each_pair's_order": {"agree": 4, "disagree": 0, "too_close_to_tell": 2}, "mean_difference": 1.72, "mean_absolute_difference_as_percent_of_the_mean_size": 1.2, "mean_absolute_difference_in_changes_between_members_as_percent_of_their_mean_size": 14.3}}}, {"quantity": "the length of the bond that breaks, in Å", "methods_and_checks": ["Relaxed in PBE0-D3(BJ), in the DFT code. On 33 measured gas-phase bond lengths, PBE0-D3(BJ) is off by a mean of 0.009 Å (0.5%), and passes the marks that were set beforehand."], "members": [{"member": "BBr3(PMe3)", "PBE0-D3(BJ)": 1.942}, {"member": "AlBr3(PMe3)", "PBE0-D3(BJ)": 2.395}, {"member": "GaBr3(PMe3)", "PBE0-D3(BJ)": 2.375}, {"member": "InBr3(PMe3)", "PBE0-D3(BJ)": 2.586}]}]}